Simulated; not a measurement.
{"formula": "NaZn4AsP2", "space_group": "R-3m", "property": "effective masses", "method": {"name": "r²SCAN without spin–orbit coupling or phonons, as the bare bands' conductivity masses, averaged over each edge's carriers at 300 K", "program": "The DFT code and BoltzTraP2 26.3.1", "known_error": "In our tests against HSE06 with spin–orbit coupling, r²SCAN's mean masses were 8% off for the electrons of 12 semiconductors and 13% off for the holes of nine, which were mostly too light."}, "notes": ["A carrier's mass is the harmonic mean over directions.", "The distance to the next band is the least at one k-point, among the states within 0.1 eV of the edge.", "Spin–orbit coupling splits a degenerate valence top, and can make the holes' density-of-states mass lighter.", "Coordinates of k are in the reciprocal axes of the conventional cell."], "values": {"electron_mass_mₑ": 0.27, "electron_masses_by_direction_mₑ": {"in the ab plane": 0.25, "along c": 0.33}, "electron_density_of_states_mass_mₑ": 1.4, "effective_density_of_conduction_states_at_300_K_per_cm3": 4.2e+19, "conduction_bottom_at": "near k = (0.41, 0, 0.93)", "distance_to_the_next_conduction_band_eV": 0.82, "hole_mass_mₑ": 0.54, "hole_masses_by_direction_mₑ": {"in the ab plane": 0.38, "along c": 4.3}, "hole_density_of_states_mass_mₑ": 1.2, "effective_density_of_valence_states_at_300_K_per_cm3": 3.3e+19, "valence_top_at": "Γ", "distance_to_the_next_valence_band_eV": 0.0}, "structure": {"cell": {"a": 4.032, "c": 32.539}, "sites": [["Na", "3a", 0, 0, 0], ["Zn", "6c", 0, 0, 0.2005], ["Zn", "6c", 0, 0, 0.4039], ["As", "3b", 0, 0, 0.5], ["P", "6c", 0, 0, 0.2731]], "relaxed_in": "r²SCAN", "starting_structure": "a calculated one, made by putting other elements into a structure from the Materials Project or the Crystallography Open Database and relaxing it with the learned potential PET-OMat"}, "ground_state": {"method": "r²SCAN", "program": "dft", "energy_above_hull_meV_per_atom": 0, "magnetic_order": "none"}, "notes_on_the_results": {"notes": ["Two bands meet at the valence top, to within 5 meV.", "The remaining notes are on the crystal's structure and ground state.", "At its size, the gap in r²SCAN is typically 20 to 40% too narrow, by our tests, and can be under half the real one."]}, "run_times": {"this_property": ["r²SCAN single point with band energies, 2 runs (8 atoms, 169 k-points): 7 s (bands at 1 k-point) and 12 s (bands at 49 k-points) on 4 vCPUs (Intel Xeon).", "r²SCAN single point with band energies, 5 runs (8 atoms, 169 k-points): from 4 s (bands at 181 k-points) to 12 s (bands at 320 k-points) on 16 vCPUs, summing to 43 s.", "BoltzTraP2, band interpolation and Boltzmann transport (8 atoms, 3 bands, 687 irreducible k-points): 25 s on 4 vCPUs (Intel Xeon).", "Together these used 14 vCPU-minutes."]}}